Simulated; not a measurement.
{"material": "amorphous Al₈₅Nb₁₅ oxide", "family": "optical oxide films and glasses", "design": {"base": "Al", "second": "Nb", "second_percent": 15, "third": null, "third_percent": 0, "fourth": null, "fourth_percent": 0}, "nominal_atomic_percent": {"Al": 32.08, "Nb": 5.66, "O": 62.26}, "method": "One cell of this glass, which learned potentials quenched from the melt and DFT then relaxed. One cell's values scatter about the glass's. Springs kept the hot anions from pairing. So fast a quench leaves more disorder than a real glass has, and the composition may really crystallise or unmix. VASP then calculated the cells in r²SCAN+rVV10 at one k-point, without spin. A cell counts as relaxed if no force is over 0.15 eV/Å. A learned potential proposes how the ions follow a strain or a field, and directions in which it slides are pinned. That can leave one cell's modulus a fifth too high. The moduli are Voigt's averages, an upper bound. Neighbours are counted within 1.32 times the cation's usual distance to its three nearest anions, and their means are over the cations. The mean bond length averages each kind of bond's median. The formation energy is from the elements' crystals and molecules, whose runs had their own cutoff and k-meshes, with no correction. The electrons' responses are plain r²SCAN's. The spectrum is of independent electrons on a finer mesh, with the empty bands raised by HSE06's shift. Tauc's line is fitted where α is 30,000 to 200,000 per cm, and no gap is given where it ends well below the cells' lowest transitions. The index is at 633 nm, from ε∞ in a finite field, with that spectrum's dispersion.", "check_against_measurements": {"summary": "Against measurements on dense films and bulk glasses of oxides and oxynitrides, this method's mean error, and its root-mean-square error in a change, were: density 1% low and 5% (45 cases); Young's modulus 18% low and 21% (29 cases); index 1% high and 3% (34 cases); dielectric constant κ 3% low and 37% (76 cases); Tauc gap 13% low and 23% (31 cases, and 1 with no value). Over amorphous materials of all sorts, they were 1% high and 2% for 50 bond lengths, and 1% high and 13% for 53 coordination numbers. No formation energy or thermal conductivity was compared.", "properties": {"density": {"bar": "met", "least_change_taken_as_resolved": "12%"}, "Young's modulus": {"bar": "missed, with an error in a change of 21% (23% among films), against a bar of 11% and 64% for predicting no change", "least_change_taken_as_resolved": "26%"}, "refractive index": {"bar": "missed, with an error in a change of 4.1% among films, against a bar of 3.5% and 19% for predicting no change", "least_change_taken_as_resolved": "7%"}, "dielectric constant κ": {"bar": "missed, with an error in a change of 37% (45% among films), against a bar of 15% and 90% for predicting no change", "least_change_taken_as_resolved": "57%"}, "Tauc gap": {"bar": "missed, with an error in a change of 23%, against a bar of 9% and 39% for predicting no change", "least_change_taken_as_resolved": "26%"}, "mean bond length": {"bar": "missed, with an error in a change of 2.7% among films, against a bar of 2% and 22% for predicting no change", "least_change_taken_as_resolved": "4%"}, "mean coordination number": {"bar": "missed, with an error in a change of 13% (15% among films), against a bar of 10% and 69% for predicting no change", "least_change_taken_as_resolved": "17%"}}}, "atoms_in_the_cell": {"Al": 32, "Nb": 6, "O": 63}, "density_g_per_cm3": 3.622, "youngs_modulus_gpa": 162.816, "mean_coordination": 4.842, "mean_bond_length_angstrom": 1.85, "formation_energy_ev_per_atom": -3.14, "bulk_modulus_gpa": 136.335, "shear_modulus_gpa": 62.575, "failures": [], "structure_from_the_learned_potential": {"cubic_cell_side_angstrom": 10.37, "positions_angstrom": {"Al": [[1.802, 8.371, 7.699], [8.186, 9.508, 5.796], [1.357, 9.479, 1.87], [8.804, 2.689, 9.202], [0.44, 4.56, 0.705], [4.707, 2.957, 2.735], [4.363, 5.429, 4.842], [2.513, 1.933, 1.031], [9.761, 8.159, 4.065], [7.365, 2.003, 1.457], [1.094, 5.454, 3.729], [8.882, 6.651, 2.041], [9.51, 9.792, 8.647], [5.714, 6.732, 6.875], [3.352, 5.793, 2.082], [6.412, 10.161, 10.094], [6.736, 7.629, 3.671], [8.814, 9.41, 1.395], [0.051, 1.544, 0.366], [5.194, 3.014, 10.031], [1.907, 0.888, 8.168], [0.926, 7.606, 10.359], [7.134, 4.459, 3.543], [3.349, 0.599, 3.614], [0.878, 10.009, 5.592], [5.022, 9.119, 5.465], [4.15, 6.221, 9.308], [4.393, 9.053, 8.558], [4.204, 8.172, 1.324], [8.858, 7.14, 7.05], [2.566, 7.952, 4.26], [6.232, 10.183, 3.068]], "Nb": [[3.838, 3.698, 7.451], [7.537, 4.111, 6.28], [7.389, 5.876, 9.882], [2.067, 2.749, 5.079], [6.073, 1.321, 7.141], [0.377, 5.198, 8.039]], "O": [[8.8, 2.418, 0.62], [0.339, 6.931, 7.203], [7.691, 2.886, 7.895], [10.082, 6.47, 3.522], [3.725, 9.37, 4.315], [6.657, 9.366, 4.647], [2.4, 2.222, 7.021], [0.775, 3.883, 4.518], [4.908, 0.539, 5.989], [2.506, 6.145, 4.617], [5.051, 1.102, 3.164], [7.61, 0.386, 2.158], [0.551, 8.712, 9.029], [2.946, 9.868, 8.031], [9.674, 9.815, 4.88], [2.283, 8.448, 0.776], [5.888, 10.303, 8.434], [1.79, 1.312, 9.877], [9.194, 5.189, 1.092], [8.277, 3.633, 4.673], [1.664, 5.232, 2.039], [5.69, 3.184, 6.666], [10.309, 0.082, 1.386], [3.182, 7.493, 8.58], [6.596, 4.156, 10.172], [9.982, 7.918, 1.116], [4.197, 6.443, 0.662], [8.541, 8.877, 7.475], [4.938, 9.103, 10.309], [1.103, 8.724, 3.467], [3.436, 7.413, 2.768], [7.403, 7.085, 0.792], [4.08, 4.466, 9.21], [3.551, 3.812, 5.431], [8.531, 7.69, 5.341], [10.172, 3.812, 9.353], [9.65, 1.133, 9.118], [5.71, 8.628, 2.401], [8.399, 8.37, 2.86], [5.377, 7.157, 4.925], [2.024, 4.615, 7.511], [5.158, 8.392, 7.055], [2.584, 0.409, 2.018], [8.832, 6.3, 8.756], [8.111, 9.623, 10.124], [1.06, 5.899, 9.89], [5.865, 6.562, 8.807], [0.564, 0.133, 7.246], [6.218, 1.521, 0.19], [4.367, 4.747, 3.072], [7.343, 6.006, 6.766], [7.416, 6.085, 3.07], [0.991, 2.861, 1.217], [1.845, 8.54, 5.9], [9.453, 4.525, 6.841], [4.432, 5.545, 6.782], [6.53, 3.18, 2.489], [1.84, 0.84, 4.744], [3.075, 2.453, 3.447], [4.045, 2.823, 1.04], [7.623, 0.744, 6.344], [4.565, 2.207, 8.544], [6.078, 4.685, 4.912]]}}, "structure_relaxed_by_dft": {"cubic_cell_side_angstrom": 10.365, "positions_angstrom": {"Al": [[1.799, 8.355, 7.693], [8.179, 9.514, 5.795], [1.367, 9.484, 1.877], [8.798, 2.685, 9.195], [0.435, 4.561, 0.702], [4.703, 2.955, 2.729], [4.356, 5.423, 4.847], [2.509, 1.938, 1.029], [9.755, 8.153, 4.064], [7.364, 1.999, 1.453], [1.091, 5.452, 3.729], [8.869, 6.649, 2.039], [9.524, 9.791, 8.632], [5.7, 6.727, 6.877], [3.353, 5.789, 2.085], [6.414, 10.148, 10.091], [6.733, 7.623, 3.682], [8.816, 9.4, 1.39], [0.054, 1.542, 0.365], [5.187, 3.008, 10.02], [1.913, 0.884, 8.167], [0.93, 7.605, 10.362], [7.124, 4.449, 3.538], [3.356, 0.607, 3.622], [0.885, 9.998, 5.587], [5.021, 9.126, 5.466], [4.146, 6.213, 9.305], [4.394, 9.048, 8.554], [4.206, 8.165, 1.327], [8.84, 7.14, 7.051], [2.574, 7.947, 4.257], [6.233, 10.174, 3.062]], "Nb": [[3.824, 3.689, 7.449], [7.549, 4.11, 6.269], [7.392, 5.868, 9.877], [2.052, 2.745, 5.077], [6.072, 1.325, 7.141], [0.371, 5.209, 8.038]], "O": [[8.8, 2.41, 0.62], [0.337, 6.947, 7.2], [7.702, 2.881, 7.874], [10.07, 6.467, 3.523], [3.727, 9.37, 4.311], [6.654, 9.364, 4.643], [2.403, 2.212, 7.018], [0.77, 3.884, 4.501], [4.9, 0.545, 5.987], [2.506, 6.143, 4.612], [5.057, 1.105, 3.159], [7.61, 0.38, 2.148], [0.557, 8.706, 9.032], [2.946, 9.86, 8.027], [9.673, 9.803, 4.882], [2.284, 8.446, 0.784], [5.895, 10.295, 8.43], [1.793, 1.304, 9.875], [9.178, 5.19, 1.085], [8.267, 3.61, 4.653], [1.663, 5.236, 2.037], [5.679, 3.193, 6.687], [10.31, 0.08, 1.386], [3.179, 7.481, 8.569], [6.597, 4.142, 10.145], [9.97, 7.903, 1.114], [4.195, 6.435, 0.663], [8.537, 8.883, 7.469], [4.936, 9.091, 10.303], [1.102, 8.72, 3.465], [3.438, 7.409, 2.767], [7.385, 7.076, 0.795], [4.079, 4.459, 9.208], [3.535, 3.816, 5.423], [8.509, 7.686, 5.336], [10.151, 3.822, 9.345], [9.651, 1.134, 9.112], [5.708, 8.618, 2.404], [8.394, 8.366, 2.858], [5.372, 7.149, 4.929], [2.017, 4.604, 7.52], [5.155, 8.391, 7.051], [2.586, 0.421, 2.022], [8.84, 6.314, 8.757], [8.113, 9.614, 10.115], [1.064, 5.899, 9.886], [5.857, 6.56, 8.806], [0.566, 0.122, 7.244], [6.216, 1.517, 0.186], [4.373, 4.743, 3.073], [7.326, 5.999, 6.778], [7.412, 6.08, 3.08], [0.992, 2.871, 1.205], [1.856, 8.532, 5.895], [9.443, 4.56, 6.818], [4.42, 5.535, 6.784], [6.522, 3.175, 2.481], [1.848, 0.833, 4.741], [3.078, 2.458, 3.452], [4.041, 2.822, 1.035], [7.624, 0.756, 6.331], [4.544, 2.188, 8.545], [6.078, 4.679, 4.92]]}}, "run_times": ["melt and quench on the learned potential PET-MAD-S 1.6 (with VASP's single points, to correct its pressure), 6 runs (100 to 101 atoms): 5,483 to 7,530 s each on 4 vCPUs (AMD EPYC).", "r²SCAN+rVV10 relaxation in VASP, 6 runs (100 to 101 atoms): 255 to 521 s each on 16 vCPUs (AMD EPYC, Intel Xeon).", "r²SCAN response to a field in VASP, 4 runs (100 to 101 atoms): 921 to 1,484 s each on 16 vCPUs (AMD EPYC).", "r²SCAN+rVV10 force constants in VASP, 4 runs (100 to 101 atoms): 403 to 624 s each on 16 vCPUs (AMD EPYC, Intel Xeon).", "r²SCAN+rVV10 elastic constants in VASP, 6 runs (100 to 101 atoms): 590 to 914 s each on 16 vCPUs (AMD EPYC, Intel Xeon).", "HSE06 levels in VASP, 4 runs (100 to 101 atoms): 111 to 301 s each on 16 vCPUs (AMD EPYC, Intel Xeon).", "r²SCAN optical spectrum in VASP, 4 runs (100 to 101 atoms): 415 to 600 s each on 16 vCPUs (AMD EPYC, Intel Xeon)."]}